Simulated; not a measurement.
{"formula": "Sc4C3", "space_group": "I-43d", "property": "band gap's change with temperature", "method": {"name": "the non-adiabatic theory of Allen, Heine and Cardona, with r²SCAN's electrons and harmonic phonons from displaced atoms in a supercell, and a learned potential's thermal expansion", "program": "VASP 6.6.1, with our DFT code for the Born charges, the electronic permittivity and the expansion's effect on the gap; UPET 0.3.1 for the learned potentials; phonopy 4.13.0 to test the phonons; and our own scripts for the force constants, the longest polar waves, Fröhlich's estimate and the expansion", "known_error": "In our tests on tetrahedral group IV, III–V and II–VI semiconductors, 12 slopes near 300 K were typically 12% off measurement, mostly too gentle, and 15 zero-point shifts 40% off (most against the values in Miglio et al., arXiv:2011.12765), mostly too large in size, but other crystals may err far more: in LiH the method missed nearly all of the gap's measured fall from 0 to 300 K."}, "notes": ["Each shift, and each change of the cell, is from the static crystal, whose atoms are at rest. A band edge's shift is positive upward in energy. The edges' wave vectors are the ground state's, and a real or warm crystal may order its valleys otherwise. Excitons, spin–orbit coupling and the phonons' anharmonicity are left out.", "The thermal expansion is by the quasi-harmonic approximation to first order, in the learned potential PET-OMAD, on a structure that the potential relaxed and DFT didn't. Its strains are put on the cell that is given, and DFT gives their effect on the gap.", "Such potentials' expansions are typically 10 to 20% off measurement, and sometimes far more.", "The phonons were calculated in one supercell, of 56 atoms and with one wave vector for its electrons, and interpolated to a mesh of 12×12×12, with a correction for longer polar waves.", "The interpolation has the atoms' dipoles but not their quadrupoles, which overstates the piezoelectric coupling to sound, and can steepen the gap's fall by a few hundredths of a meV/K.", "Fröhlich's binding, αħω, is what the field of the polar phonons alone would give a carrier at its band edge, and is only for comparison. Its mass is the square of the mean of √m over directions and over the edge's bands, a polar phonon's energy from the edge.", "The gap at 300 K is the ground state's gap plus the shift, so it has that gap's error.", "The remaining notes are on the crystal's structure and ground state.", "In an intermetallic compound, boride, carbide or silicide of a transition metal, the gap in r²SCAN can be too wide as well as too narrow."], "structure": {"cell": {"a": 7.203}, "sites": [["Sc", "16c", 0.0491, 0.0491, 0.0491], ["C", "12a", 0.375, 0, 0.25]], "relaxed_in": "r²SCAN", "starting_structure": "a calculated one from the Materials Project"}, "values": {"slope_at_300_K_meV_per_K": 0.04, "zero_point_shift_meV": -30, "shift_at_300_K_meV": -19, "change_from_0_to_300_K_meV": 11, "band_gap_at_300_K_in_r²SCAN_eV": 0.56, "by_vibrations_at_a_fixed_lattice": {"slope_at_300_K_meV_per_K": -0.03, "zero_point_shift_meV": -48, "shift_at_300_K_meV": -49}, "by_thermal_expansion": {"slope_at_300_K_meV_per_K": 0.07, "zero_point_shift_meV": 18, "shift_at_300_K_meV": 29}, "valence_edge_at_a_fixed_lattice": {"at": "Γ", "slope_at_300_K_meV_per_K": -0.11, "zero_point_shift_meV": -8, "shift_at_300_K_meV": -30}, "conduction_edge_at_a_fixed_lattice": {"at": "Γ", "slope_at_300_K_meV_per_K": -0.14, "zero_point_shift_meV": -56, "shift_at_300_K_meV": -78}, "frohlich_coupling": {"hole": 0.29, "electron": 0.38}, "frohlich_binding_meV": {"hole": 17, "electron": 22}, "frohlich_mass_m_e": {"hole": 0.2, "electron": 0.35}, "mean_electronic_permittivity": 16.2, "mean_static_permittivity": 48.8, "mean_polar_phonon_meV": 60, "mean_phonon_meV": 43, "rms_displacement_along_one_axis_pm": {"C": {"0 K": 6.1, "300 K": 8.3}, "Sc": {"0 K": 4.1, "300 K": 6.6}}, "volume_change_in_a_learned_potential_percent": {"0 K": 0.64, "300 K": 1.06}}, "ground_state": {"method": "r²SCAN", "program": "our DFT code", "energy_above_hull_meV_per_atom": 0, "band_gap_eV": 0.58, "magnetic_order": "none"}, "notes_on_the_results": {"notes": ["A second learned potential, PET-MAD, gives its own expansion, likewise of a structure that it relaxed, which moves the gap by +25 meV at 0 K and +43 meV at 300 K, with a slope of +0.097 meV/K.", "Halving that mesh moves the shifts at 0 and 300 K by 14 and 11 meV, and the slope by 0.02 meV/K.", "In VASP's runs for the vibrations, the gap between the wave vectors of the ground state's edges is 0.56 eV before any shift.", "The gap's slope is positive here, in all or at a fixed lattice, and we haven't shown that this method gets any gap's widening right. Such a slope can hang on soft vibrations, which depend on the functional."]}, "run_times": {"this_property": ["Our DFT code, r²SCAN single point, 8 runs (14 atoms, 6×6×6 k-mesh): 10 to 14 s each on 4 vCPUs (Intel Xeon), summing to 1.7 min.", "Our DFT code, r²SCAN DFPT permittivity and Born charges with their ground state (14 atoms, 6×6×6 k-mesh, 8×8×8 k-mesh for the field's response in a reduced basis): 2.6 min on 16 vCPUs (Intel Xeon).", "The learned potential PET-OMAD, relaxation, and quasi-harmonic phonons in supercells (14-atom unit cell): 66 s on 4 vCPUs (Intel Xeon).", "Our DFT code, r²SCAN single point with band energies, 14 runs (14 atoms, 5×5×5 k-mesh, bands at 22 k-points): 13 to 25 s each on 4 vCPUs (Intel Xeon), summing to 4.3 min.", "The learned potential PET-MAD, relaxation, and quasi-harmonic phonons in supercells (14-atom unit cell): 85 s on 4 vCPUs (Intel Xeon)."]}}